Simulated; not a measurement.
{"formula": "KSeF6", "space_group": "R-3m", "property": "a calculation that gave no result", "of": {"calculation": "magnetocrystalline anisotropy", "settings": {"functional": "r2SCAN", "self-consistent": false}}, "method": {"name": "magnetocrystalline anisotropy, for the crystal as relaxed in r²SCAN", "program": "dft"}, "notes": ["The remaining notes are on the crystal's structure and ground state.", "r²SCAN can choose the wrong magnetic order, or give one to a crystal that really has none."], "caution": "The crystal's structure or ground state is in some doubt; see the notes after the results.", "structure": {"cell": {"a": 7.516, "c": 7.235}, "sites": [["K", "3a", 0, 0, 0], ["Se", "3b", 0, 0, 0.5], ["F", "18h", 0.1133, 0.8867, 0.6493]], "relaxed_in": "r²SCAN", "starting_structure": "a calculated one from the Alexandria database"}, "ground_state": {"method": "r²SCAN", "program": "dft", "energy_above_hull_meV_per_atom": 48, "magnetic_order": "antiferromagnetic"}, "notes_on_the_results": {"notes": ["The anisotropy is not settled, since the spins' response to spin–orbit coupling could not be solved in second variation. Self-consistent runs, which don't need that response, weren't made.", "The remaining notes are on the crystal's structure and ground state.", "Where a spin is spread over several atoms, as here, the gap in r²SCAN was typically about half of HSE06's in our tests."]}, "run_times": {"this_calculation": ["r²SCAN single point with force-theorem magnetic anisotropy, stopped by an error (32 atoms, 36 k-points, spin-polarised): 76 s on 16 vCPUs (Intel Xeon).", "r²SCAN single point (32 atoms, 36 k-points, spin-polarised): 9 s on 16 vCPUs (Intel Xeon).", "pymatgen, Ewald sums of magnetic dipoles: 2 s on 4 vCPUs (Intel Xeon).", "Together these used 23 vCPU-minutes."]}}